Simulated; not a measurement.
{"formula": "BaPbSi2O6", "space_group": "Cmcm", "property": "electronic permittivity and Born charges", "method": {"name": "HSE06 perturbation theory, with the ions held, on the structure from r²SCAN", "program": "dft", "known_error": "In our tests of HSE06 on 19 crystals without moments, the electronic permittivity was typically 2% from the measured one, and at worst 35% too low."}, "notes": ["The indices and the reflectance, at normal incidence, hold well below the gap and above the vibrations, and the polarisability is by Clausius and Mossotti's relation. A single permittivity is a mean over directions, and the single index and the reflectance follow from the mean electronic permittivity. The principal indices are listed lowest first, and the birefringence is their spread.", "Tensors have x along a and y in the plane of a and b, and a Born tensor is that of the atom at its site's listed position, with a row for each direction of the field. An element's sites are numbered in the structure's order.", "The structure's stability wasn't tested in HSE06.", "The values leave out spin–orbit coupling.", "The remaining notes are on the crystal's structure and ground state.", "The gap in r²SCAN is typically 20 to 30% too narrow, by our tests.", "With spin–orbit coupling a gap in r²SCAN is usually too narrow, so it needn't be nearer the real one than the gap without."], "values": {"electronic_permittivity": 3.1, "refractive_index": 1.76, "principal_refractive_indices": [1.713, 1.78, 1.784], "birefringence": 0.071, "reflectance_below_the_gap": 0.076, "electronic_polarisability_Å3_per_formula_unit": 15.4, "electronic_permittivity_tensor": [[3.18, 0, 0], [0, 2.94, 0], [0, 0, 3.17]], "born_charges_e": [{"site": "Ba", "mean": 2.75, "tensor": [[2.45, 0, 0], [0, 2.98, 0], [0, 0, 2.83]]}, {"site": "Pb", "mean": 2.75, "tensor": [[3.42, 0, 0], [0, 1.74, 0], [0, 0, 3.07]]}, {"site": "Si", "mean": 3.3, "tensor": [[3.49, 0, 0], [0, 2.94, -0.12], [0, -0.38, 3.46]]}, {"site": "O1", "mean": -1.89, "tensor": [[-1.42, 0, 0], [0, -2.99, 0.02], [0, 0.13, -1.25]]}, {"site": "O2", "mean": -2.06, "tensor": [[-1.51, 0, 0], [0, -1.14, 0], [0, 0, -3.54]]}, {"site": "O3", "mean": -2.04, "tensor": [[-2.48, 0.18, -0.5], [0.08, -1.61, 0.14], [-0.56, 0.16, -2.01]]}]}, "structure": {"cell": {"a": 5.527, "b": 15.481, "c": 7.326}, "sites": [["Ba", "4c", 0, 0.281, 0.25], ["Pb", "4c", 0, 0.5743, 0.25], ["Si", "8f", 0, 0.1043, 0.5298], ["O", "4a", 0, 0, 0], ["O", "4c", 0, 0.876, 0.25], ["O", "16h", 0.2422, 0.1476, 0.0504]], "relaxed_in": "r²SCAN", "starting_structure": "a measured one from the Crystallography Open Database"}, "ground_state": {"method": "r²SCAN", "program": "dft", "energy_above_hull_meV_per_atom": 0, "magnetic_order": "none"}, "run_times": {"this_property": ["HSE06 single point (20 atoms, 10 k-points): 12 s on 16 vCPUs (AMD EPYC).", "HSE06 DFPT permittivity and Born charges with their ground state (20 atoms, 10 k-points, further k-points of its own for the field's response): 62 s on 16 vCPUs (AMD EPYC).", "Together these used 20 vCPU-minutes."]}}